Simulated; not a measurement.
{"formula": "Pd3Pt", "space_group": "Pm-3m", "property": "plasma frequency and Fermi velocity", "method": {"name": "r²SCAN", "program": "The DFT code and BoltzTraP2 26.3.1", "known_error": "In our tests on 28 metals, its plasma frequencies missed the measured ones by 13% in the median and were mostly too high, most of all in the magnets Fe and FeSn, at 1.7 and 2.6 times the measured."}, "notes": ["BoltzTraP2 interpolated the bands from 5200 irreducible k-points. The sums over the Fermi surface are at 300 K, without spin–orbit coupling. The plasma frequency is Drude's, unscreened. All electrons are taken to have one mean free path λ, which isn't calculated. Correlations that make electrons heavier are left out.", "These are the figures of the magnetic order that is given, and can change much with that order.", "The remaining notes are on the crystal's structure and ground state.", "The magnetic orders were compared without spin–orbit coupling, which is strong on Pt, and can change which is lowest."], "caution": "The crystal's structure or ground state is in some doubt; see the notes after the results.", "values": {"plasma_frequency_eV": 7.02, "rms_fermi_velocity_1e5_m_per_s": 4.56, "resistivity_times_mean_free_path_1e-16_ohm_m2": 5.55, "spin_polarisation_of_current_percent": -9}, "structure": {"cell": {"a": 3.916}, "sites": [["Pd", "3c", 0, 0.5, 0.5], ["Pt", "1a", 0, 0, 0]], "relaxed_in": "r²SCAN", "starting_structure": "a calculated one from the Alexandria database"}, "ground_state": {"method": "r²SCAN", "program": "dft", "energy_above_hull_meV_per_atom": 4, "magnetic_order": "ferromagnetic"}, "notes_on_the_results": {"notes": ["The mean plasma frequency is 4.73 eV for the majority spin and 5.19 eV for the minority spin, which add in squares. In these sums the two spins have 0.34 and 1.02 states per eV and atom, with root-mean-square velocities of 6.11 and 3.89 × 10⁵ m/s. With one relaxation time, the current's spin polarisation is 9%, in favour of the minority spin.", "The remaining notes are on the crystal's structure and ground state.", "DFT often gives a metal weak moments that the real one lacks, so this one's may not be real.", "Spin–orbit coupling takes the ground state's largest spin moment from 0.42 to 0.27 μB."]}, "run_times": {"this_property": ["r²SCAN single point with band energies, 7 runs (4 atoms, 3,456 k-points, spin-polarised): from 23 s (bands at 60 k-points) to 34 s (bands at 320 k-points) on 4 vCPUs (AMD EPYC), summing to 3.3 min.", "r²SCAN single point with band energies, 11 runs (4 atoms, 3,456 k-points, spin-polarised): from 10 s (bands at 646 k-points) to 18 s (bands at 770 k-points) on 16 vCPUs (AMD EPYC), summing to 2.3 min.", "BoltzTraP2, band interpolation and Boltzmann transport, 5 runs (4 atoms, 20 bands): from 33 s (140 irreducible k-points) to 86 s (1,938 irreducible k-points) on 4 vCPUs (AMD EPYC), summing to 4.2 min.", "BoltzTraP2, band interpolation and Boltzmann transport (4 atoms, 20 bands, 5,200 irreducible k-points): 5.6 min on 32 vCPUs (AMD EPYC).", "Together these used 4.1 vCPU-hours."]}}